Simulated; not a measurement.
{"material": "amorphous SiO₂/largely crystalline HfO₂ with an oxide layer of 75% Sn and 25% Al", "family": "dipole layers between amorphous silica and largely crystalline hafnia", "design": {"dopant": "Sn", "codopant": "Al", "share": 25}, "added_cations_1e14_per_cm2": {"Al": 1.81, "Sn": 5.44}, "method": "Learned potentials made this structure. NEP89 quenched the two films, and PET-MAD relaxed them, and then, with every mass set to 25 u, melted the middle of the stack at 5000 K, held it at 3200 K for 4.5 ps, cooled it to 1400 K in 9 ps and then to 100 K, and relaxed it. r²SCAN at 500 eV (PAW, Γ point, dipole correction) then relaxed it for up to 12 steps, towards 0.12 eV/Å. Atoms tagged 0 stayed where the potentials put them, and those tagged 2 moved as one body. The undoped stacks' and crystalline oxides' values were calculated beforehand in the DFT code, with the same PAW files. A threshold shift is the vacuum step of a blank, which is the same stack with a layer of HfO₂, less this stack's.", "check_against_measurements": "This method missed its check: for six elements, differences between mean shifts were 0.32 V off, where 0.25 was allowed and predicting no change gives 0.44. That supports a large change's direction, and not its size. The other quantities are unchecked. Measured with Al alone, in other stacks: +40 mV for each 10¹⁴/cm² (Suarez-Segovia et al., IEEE Electron Device Letters), and +0.12 V for 0.56 nm of its oxide (Zheng et al., IEEE Transactions on Electron Devices, 2022). No measured shift was compared for Sn.", "limits": "There is no silicon channel, gate metal or fixed charge, and the layer was put at the interface by hand. The potentials have no explicit long-range electrostatics. PET-MAD's energies favour large dipoles more than r²SCAN's do, so it probably exaggerates differences between layers. The slab's free faces can set its gap. The melt's height is fixed by an assumed volume for each oxide, which the added thickness mostly repeats.", "note": "This is one small glass. Its step scatters from glass to glass by 0.6 to 1.2 V, depending on the layer, so only the mean of many is a prediction. A state's shares are as the DFT code divides it among the atoms, and another division would give other shares.", "zero_of_the_shifts": "The blank only adds HfO₂ to HfO₂, which should shift nothing, yet its vacuum step lies 0.26 ± 0.05 V from that of the stack with no layer, for an unknown cause. So the zero of these shifts is unsure by about that much, and those from the blank were mostly more negative than the measured ones.", "threshold_shift_of_all_cells_V": {"mean": 0.015, "standard_error": 0.067, "cells": 117, "mean_from_the_stack_with_no_layer": 0.282}, "r2SCAN": {"vacuum_step_hafnia_less_silica_eV": -1.026, "slab_gap_eV": 1.483, "highest_filled_state_shares": {"O": 0.96, "Si": 0.0, "Hf": 0.03, "Sn": 0.01, "Al": 0.0}, "lowest_empty_state_shares": {"O": 0.51, "Si": 0.02, "Hf": 0.0, "Sn": 0.46, "Al": 0.01}, "threshold_shift_V": -0.596, "largest_force_left_eV_per_angstrom": 0.606, "dopants": {"Al": {"effective_coordination_number": 3.84, "oxygen_bond_angstrom": 1.782, "share_of_its_oxygens_on_Si": 0.43, "share_of_its_oxygens_on_Hf": 0.57}, "Sn": {"effective_coordination_number": 4.67, "oxygen_bond_angstrom": 2.011, "share_of_its_oxygens_on_Si": 0.42, "share_of_its_oxygens_on_Hf": 0.62}}, "Si_O_Si_bridges": 40, "oxygens_on_one_Si": 16, "O_O_bonds": 0}, "structure_from_the_learned_potentials": {"cell_angstrom": [10.5, 10.5, 29.0], "elements": "O Si O Si O O O Si Si Si Si O O O O O O O Si O O O O O O O O Si Si O O O Si Si Si Si O O O O O Si O Si Si O O Si O O O Si Si Si O O Si O O O O O O O O O O Si Si O O Si O O O O Hf O Hf O Hf O O O O O O O Hf O O O O Hf O Hf Hf Hf Hf Hf O O O O O O O O Hf Hf O O O O O O O O Hf Hf O O Hf O Hf O O Hf O Hf O Hf O O Hf O Hf O Hf Hf O Hf O O O Sn O O O O Al O O O O Sn O O O Sn Al O O Sn Sn O Sn", "tags": "11100011011101111000110011011101001011001111000111100000000100000100000112211211111112122112122122112222121111211122211212222222211211212212112211111111111111111111111", "positions_angstrom": [[8.664, 6.141, 12.242], [4.37, 6.532, 14.936], [8.015, 1.684, 12.626], [8.991, 2.382, 6.34], [5.299, 9.043, 7.239], [9.316, 6.219, 5.254], [6.808, 0.777, 17.402], [7.985, 0.172, 16.495], [4.609, 7.704, 7.822], [2.368, 3.258, 11.23], [8.018, 2.207, 14.173], [1.862, 10.138, 10.17], [9.418, 9.768, 7.601], [8.791, 1.208, 10.06], [6.91, 5.646, 9.617], [3.314, 4.136, 12.261], [4.313, 5.208, 9.522], [3.86, 3.095, 8.127], [1.38, 1.75, 6.699], [6.755, 5.609, 5.246], [1.106, 2.713, 12.059], [4.89, 7.654, 9.392], [10.026, 8.776, 5.253], [5.055, 3.831, 5.988], [6.468, 4.214, 12.27], [6.861, 2.512, 10.124], [8.08, 2.36, 7.694], [5.45, 6.228, 10.042], [9.595, 5.171, 11.357], [0.607, 5.337, 11.86], [10.437, 7.407, 7.452], [6.912, 7.858, 13.836], [5.292, 5.45, 5.92], [2.692, 6.386, 6.271], [2.628, 0.858, 9.438], [8.342, 5.941, 8.88], [8.33, 0.938, 15.126], [9.599, 5.55, 9.763], [0.071, 2.704, 6.612], [8.96, 0.892, 5.635], [2.057, 4.102, 9.824], [8.169, 2.34, 11.16], [9.109, 3.628, 11.352], [0.932, 9.064, 10.976], [9.948, 10.167, 6.103], [8.339, 5.241, 7.439], [8.464, 3.611, 5.421], [7.566, 1.524, 8.996], [7.614, 9.102, 16.106], [0.225, 9.704, 12.258], [0.178, 9.639, 15.39], [4.161, 2.634, 6.605], [5.199, 0.071, 7.754], [8.218, 5.172, 5.82], [0.951, 0.298, 6.101], [2.693, 2.35, 5.933], [10.4, 7.28, 5.821], [2.547, 5.174, 7.364], [3.906, 0.121, 8.732], [10.37, 8.557, 9.849], [8.208, 7.57, 8.72], [5.4, 6.366, 7.287], [3.919, 6.022, 5.237], [6.625, 0.3, 8.462], [1.715, 1.569, 8.262], [3.077, 1.918, 10.563], [4.995, 1.237, 6.628], [9.597, 8.398, 8.451], [3.162, 4.442, 8.692], [3.12, 7.67, 7.165], [1.366, 6.71, 5.419], [6.33, 8.687, 15.1], [0.256, 9.588, 20.177], [1.785, 9.645, 23.759], [1.786, 6.147, 23.763], [4.632, 1.536, 13.03], [9.88, 4.342, 16.187], [1.783, 2.645, 23.76], [4.435, 4.195, 19.669], [0.873, 7.392, 14.381], [9.649, 0.64, 19.418], [8.809, 3.906, 17.735], [0.058, 3.128, 19.924], [0.914, 2.773, 16.441], [2.834, 0.421, 16.288], [4.19, 4.397, 21.75], [3.224, 5.855, 15.793], [9.439, 4.403, 21.748], [2.936, 7.896, 23.335], [2.843, 9.198, 19.569], [3.405, 4.199, 17.99], [9.443, 7.895, 21.75], [6.115, 7.853, 18.488], [2.932, 0.896, 23.332], [6.71, 0.898, 21.946], [1.16, 7.886, 19.248], [0.35, 9.645, 22.23], [5.6, 6.147, 22.234], [2.862, 0.825, 19.698], [1.516, 4.583, 19.261], [9.436, 0.902, 21.747], [1.465, 4.397, 21.945], [9.476, 9.649, 23.698], [9.474, 2.65, 23.699], [0.377, 6.055, 20.091], [9.478, 6.147, 23.705], [5.726, 2.779, 20.099], [6.682, 2.92, 14.62], [0.023, 7.755, 16.137], [8.684, 4.018, 19.68], [6.714, 4.398, 21.944], [0.929, 1.248, 14.347], [5.452, 9.657, 20.211], [9.706, 7.888, 18.206], [4.186, 0.897, 21.749], [7.037, 6.147, 23.762], [4.227, 9.648, 23.707], [1.553, 7.982, 17.355], [4.467, 7.854, 19.601], [8.181, 0.898, 23.331], [8.105, 2.019, 19.666], [4.227, 6.144, 23.703], [8.186, 7.896, 23.334], [1.47, 7.896, 21.944], [2.932, 4.395, 23.334], [7.034, 2.649, 23.761], [6.717, 7.896, 21.945], [5.596, 2.648, 22.233], [7.036, 9.646, 23.76], [6.337, 0.816, 19.305], [3.548, 7.058, 13.568], [5.598, 9.646, 22.234], [5.268, 6.0, 20.168], [0.947, 5.023, 17.401], [0.347, 2.647, 22.23], [3.779, 2.871, 15.107], [8.184, 4.398, 23.333], [1.461, 0.896, 21.943], [0.939, 0.772, 16.47], [0.349, 6.148, 22.234], [1.166, 0.919, 18.586], [5.056, 3.412, 13.408], [4.192, 7.902, 21.752], [4.224, 2.646, 23.702], [8.045, 9.842, 19.551], [7.967, 7.795, 19.152], [5.42, 5.433, 14.35], [5.567, 10.066, 14.778], [9.386, 3.188, 14.38], [4.409, 1.08, 18.684], [0.948, 10.026, 13.793], [2.732, 9.84, 13.659], [5.461, 6.684, 11.58], [1.257, 4.407, 14.458], [5.167, 7.691, 15.735], [3.847, 8.738, 12.185], [9.393, 0.381, 17.384], [1.971, 7.883, 11.547], [2.754, 2.997, 20.072], [3.916, 0.702, 14.663], [0.592, 2.846, 13.697], [8.028, 5.896, 19.717], [2.783, 6.422, 19.469], [6.818, 6.072, 12.915], [2.554, 4.033, 16.157], [9.352, 6.143, 15.822], [1.741, 6.132, 13.208]]}, "structure_after_r2SCAN": {"cell_angstrom": [10.5, 10.5, 29.0], "elements": "O Si O Si O O O Si Si Si Si O O O O O O O Si O O O O O O O O Si Si O O O Si Si Si Si O O O O O Si O Si Si O O Si O O O Si Si Si O O Si O O O O O O O O O O Si Si O O Si O O O O Hf O Hf O Hf O O O O O O O Hf O O O O Hf O Hf Hf Hf Hf Hf O O O O O O O O Hf Hf O O O O O O O O Hf Hf O O Hf O Hf O O Hf O Hf O Hf O O Hf O Hf O Hf Hf O Hf O O O Sn O O O O Al O O O O Sn O O O Sn Al O O Sn Sn O Sn", "tags": "11100011011101111000110011011101001011001111000111100000000100000100000112211211111112122112122122112222121111211122211212222222211211212212112211111111111111111111111", "positions_angstrom": [[8.563, 5.85, 12.359], [4.348, 5.984, 14.961], [8.124, 1.21, 12.466], [8.991, 2.382, 6.34], [5.299, 9.043, 7.239], [9.316, 6.219, 5.254], [6.774, 0.152, 17.315], [7.947, -0.44, 16.413], [4.609, 7.704, 7.822], [2.264, 3.132, 11.195], [8.061, 1.593, 14.048], [1.796, 10.232, 10.165], [9.418, 9.768, 7.601], [8.914, 1.081, 9.914], [6.898, 5.676, 9.662], [3.076, 3.954, 12.423], [4.28, 5.228, 9.544], [3.86, 3.095, 8.127], [1.38, 1.75, 6.699], [6.755, 5.609, 5.246], [1.021, 2.426, 11.946], [4.906, 7.682, 9.396], [10.026, 8.776, 5.253], [5.055, 3.831, 5.988], [6.066, 4.084, 12.08], [6.951, 2.347, 10.167], [8.08, 2.36, 7.694], [5.436, 6.235, 9.968], [9.56, 4.972, 11.428], [0.572, 5.16, 11.927], [10.437, 7.407, 7.452], [6.624, 7.501, 13.74], [5.292, 5.45, 5.92], [2.692, 6.386, 6.271], [2.639, 0.868, 9.415], [8.342, 5.941, 8.88], [8.197, 0.305, 14.996], [9.501, 5.447, 9.856], [0.071, 2.704, 6.612], [8.96, 0.892, 5.635], [2.058, 4.079, 9.844], [8.292, 2.069, 11.106], [9.064, 3.426, 11.453], [1.112, 8.921, 10.792], [9.948, 10.167, 6.103], [8.339, 5.241, 7.439], [8.464, 3.611, 5.421], [7.621, 1.463, 8.952], [7.531, 8.494, 16.027], [0.44, 9.12, 12.215], [0.218, 9.014, 15.273], [4.161, 2.634, 6.605], [5.199, 0.071, 7.754], [8.218, 5.172, 5.82], [0.951, 0.298, 6.101], [2.693, 2.35, 5.933], [10.4, 7.28, 5.821], [2.547, 5.174, 7.364], [3.906, 0.121, 8.732], [10.446, 8.469, 9.786], [8.208, 7.57, 8.72], [5.4, 6.366, 7.287], [3.919, 6.022, 5.237], [6.625, 0.3, 8.462], [1.715, 1.569, 8.262], [3.144, 1.92, 10.533], [4.995, 1.237, 6.628], [9.597, 8.398, 8.451], [3.162, 4.442, 8.692], [3.12, 7.67, 7.165], [1.366, 6.71, 5.419], [6.172, 8.235, 15.115], [0.15, 8.719, 20.054], [1.688, 8.762, 23.65], [1.689, 5.264, 23.654], [4.568, 1.143, 12.917], [9.912, 3.596, 16.146], [1.686, 1.761, 23.65], [4.423, 3.33, 19.589], [1.019, 6.848, 14.281], [9.598, -0.169, 19.349], [8.794, 3.164, 17.633], [0.004, 2.236, 19.812], [0.943, 1.984, 16.416], [2.871, -0.314, 16.108], [4.093, 3.514, 21.641], [3.087, 5.172, 15.53], [9.343, 3.52, 21.64], [2.839, 7.013, 23.226], [2.749, 8.338, 19.484], [3.443, 3.47, 17.896], [9.346, 7.012, 21.641], [6.036, 6.999, 18.354], [2.835, 0.012, 23.223], [6.614, 0.015, 21.837], [1.066, 7.043, 19.147], [0.253, 8.762, 22.121], [5.504, 5.264, 22.125], [2.855, -0.062, 19.643], [1.47, 3.733, 19.239], [9.34, 0.018, 21.638], [1.368, 3.514, 21.836], [9.379, 8.766, 23.589], [9.377, 1.766, 23.59], [0.248, 5.156, 19.973], [9.381, 5.264, 23.596], [5.661, 1.888, 20.007], [6.77, 2.47, 14.35], [-0.028, 7.102, 16.032], [8.642, 3.199, 19.602], [6.618, 3.515, 21.835], [1.264, 0.575, 14.144], [5.375, 8.79, 20.1], [9.602, 7.058, 18.045], [4.089, 0.013, 21.64], [6.94, 5.263, 23.654], [4.13, 8.765, 23.598], [1.476, 7.275, 17.238], [4.385, 7.004, 19.508], [8.085, 0.014, 23.222], [8.05, 1.212, 19.567], [4.13, 5.261, 23.594], [8.089, 7.013, 23.225], [1.373, 7.013, 21.834], [2.836, 3.511, 23.224], [6.937, 1.766, 23.652], [6.62, 7.012, 21.836], [5.5, 1.765, 22.124], [6.939, 8.762, 23.651], [6.288, -0.028, 19.22], [3.589, 6.433, 13.513], [5.501, 8.763, 22.125], [5.172, 5.148, 20.055], [0.975, 4.255, 17.335], [0.25, 1.764, 22.121], [3.844, 2.33, 15.088], [8.087, 3.514, 23.224], [1.364, 0.013, 21.834], [0.996, 0.017, 16.49], [0.252, 5.265, 22.125], [1.153, 0.036, 18.508], [5.072, 2.969, 13.402], [4.095, 7.019, 21.643], [4.127, 1.763, 23.593], [7.971, 9.035, 19.369], [7.876, 6.959, 19.054], [5.513, 4.958, 14.489], [5.522, 9.65, 14.775], [9.478, 2.416, 14.341], [4.355, 0.184, 18.575], [1.126, 9.311, 13.761], [2.989, 9.189, 13.411], [5.341, 6.735, 11.56], [1.202, 3.607, 14.518], [4.99, 7.238, 15.733], [3.775, 7.862, 12.195], [9.37, -0.31, 17.254], [2.327, 7.765, 10.897], [2.71, 2.145, 19.915], [3.894, 0.254, 14.548], [0.634, 2.114, 13.601], [7.915, 5.056, 19.611], [2.657, 5.616, 19.36], [6.712, 5.72, 12.922], [2.528, 3.325, 16.183], [9.482, 5.397, 15.62], [1.782, 5.247, 13.472]]}, "run_times": ["melt and quench of 2 cells with the learned potential PET-MAD, 64 runs (167 atoms): 3,048 to 6,376 s each on 4 vCPUs (AMD EPYC, Intel Xeon).", "r²SCAN relaxation, 128 runs (167 atoms): 121 to 1,069 s each on 16 vCPUs (AMD EPYC, Intel Xeon).", "HSE06 single point, 2 runs (167 atoms): 649 to 962 s each on 16 vCPUs (Intel Xeon)."]}